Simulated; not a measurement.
{"material": "amorphous SiO₂/largely crystalline HfO₂ with an oxide layer of 75% Gd and 25% V", "family": "dipole layers between amorphous silica and largely crystalline hafnia", "design": {"dopant": "V", "codopant": "Gd", "share": 75}, "added_cations_1e14_per_cm2": {"Gd": 5.44, "V": 1.81}, "method": "Learned potentials made this structure. NEP89 quenched the two films, and PET-MAD relaxed them, and then, with every mass set to 25 u, melted the middle of the stack at 5000 K, held it at 3200 K for 4.5 ps, cooled it to 1400 K in 9 ps and then to 100 K, and relaxed it. r²SCAN in VASP at 420 eV (PAW, Γ point, dipole correction) then relaxed it for up to 12 steps, towards 0.12 eV/Å. Atoms tagged 0 stayed where the potentials put them, and those tagged 2 moved as one body. A threshold shift is the vacuum step of a blank, which is the same stack with a layer of HfO₂, less this stack's. The learned potential is poor for open 4f shells, so it melted Y in place of Gd, and only the DFT relaxation tells the two apart. There Gd is trivalent, with its 4f electrons held in the core, so their levels are left out of the gap. Our DFT code has no PAW file of Eu, Gd or Yb with 4f in the core, so VASP calculated these cells. The undoped ones are our DFT code's.", "check_against_measurements": "This method missed its check: for six elements, differences between mean shifts were 0.32 V off, where 0.25 was allowed and predicting no change gives 0.44. That supports a large change's direction, and not its size. The other quantities are unchecked. Measured with Gd alone, in other stacks: about −0.35 V from a cap of unknown dose, though +0.11 V without the gate's silicon overlayer (Caraveo-Frescas et al., Applied Physics Letters, 2012). No measured shift was compared for V.", "limits": "There is no silicon channel, gate metal or fixed charge, and the layer was put at the interface by hand. The potentials have no explicit long-range electrostatics. PET-MAD's energies favour large dipoles more than r²SCAN's do, so it probably exaggerates differences between layers. The slab's free faces can set its gap. The melt's height is fixed by an assumed volume for each oxide, which the added thickness mostly repeats.", "note": "This is one small glass. Its step scatters from glass to glass by 0.6 to 1.2 V, depending on the layer, so only the mean of many is a prediction. A state's shares are of its weight inside VASP's PAW spheres, and another division would give other shares.", "zero_of_the_shifts": "The blank only adds HfO₂ to HfO₂, which should shift nothing, yet its vacuum step lies 0.26 ± 0.05 V from that of the stack with no layer, for an unknown cause. So the zero of these shifts is unsure by about that much, and those from the blank were mostly more negative than the measured ones.", "threshold_shift_of_all_cells_V": {"mean": -0.349, "standard_error": 0.066, "cells": 128, "mean_from_the_stack_with_no_layer": -0.084}, "r2SCAN": {"vacuum_step_hafnia_less_silica_eV": -0.918, "slab_gap_eV": 2.307, "highest_filled_state_shares": {"O": 0.95, "Si": 0.0, "Hf": 0.05, "Gd": 0.0, "V": 0.0}, "lowest_empty_state_shares": {"O": 0.18, "Si": 0.0, "Hf": 0.02, "Gd": 0.01, "V": 0.79}, "threshold_shift_V": -0.699, "largest_force_left_eV_per_angstrom": 0.663, "dopants": {"Gd": {"effective_coordination_number": 5.57, "oxygen_bond_angstrom": 2.287, "share_of_its_oxygens_on_Si": 0.25, "share_of_its_oxygens_on_Hf": 0.68}, "V": {"effective_coordination_number": 3.82, "oxygen_bond_angstrom": 1.726, "share_of_its_oxygens_on_Si": 0.14, "share_of_its_oxygens_on_Hf": 0.43}}, "Si_O_Si_bridges": 43, "oxygens_on_one_Si": 9, "O_O_bonds": 0}, "structure_from_the_learned_potentials": {"cell_angstrom": [10.5, 10.5, 29.0], "elements": "O O O O Si O Si O O O O O Si O O Si Si Si O Si Si O O O Si O Si O O Si O O O Si O O O O O Si Si O O Si O O O O O Si Si O O O O O O Si Si O Si O O O Si Si O O Si O O Si O O Hf Hf O O O O O O O O O Hf Hf O Hf O Hf Hf Hf Hf O O Hf O Hf O O O O O O O O Hf Hf O Hf Hf Hf O O O Hf O O O O O O Hf O Hf O O O O O O Hf Hf O O O Hf O O O O Hf Hf O Gd O Gd V O Gd V O O O O O Gd O O Gd Gd O O O O", "tags": "1011000011011110101110010000111011011111000100010111010000001110010100101121121211222112121112222122121112122222112222212112111112122121111222121111111111111111111111", "positions_angstrom": [[4.408, 7.347, 12.403], [8.443, 6.073, 7.585], [5.874, 5.069, 11.946], [5.041, 0.165, 11.555], [9.724, 2.888, 8.066], [2.887, 0.908, 7.77], [4.263, 3.494, 6.738], [10.034, 6.24, 5.575], [0.57, 9.226, 9.98], [3.245, 1.534, 13.035], [4.219, 4.968, 6.072], [9.678, 6.538, 10.129], [3.72, 1.693, 8.924], [3.925, 8.712, 9.661], [0.633, 5.585, 12.053], [7.697, 0.242, 5.596], [1.92, 2.026, 13.85], [8.454, 5.959, 5.952], [9.746, 1.371, 11.689], [1.641, 4.87, 13.102], [4.405, 5.814, 11.874], [3.634, 6.554, 7.933], [2.22, 6.694, 5.769], [0.748, 0.9, 13.891], [1.938, 1.7, 6.684], [7.77, 4.581, 5.361], [6.352, 8.117, 5.855], [4.83, 7.526, 5.711], [7.598, 5.077, 9.85], [6.018, 0.4, 10.286], [7.194, 1.276, 10.912], [3.028, 2.708, 5.982], [8.895, 8.76, 8.637], [8.958, 5.56, 9.031], [8.655, 2.882, 6.879], [9.065, 2.08, 9.295], [9.898, 7.854, 12.62], [3.218, 5.016, 12.626], [3.011, 1.41, 10.399], [8.591, 2.042, 10.826], [7.491, 9.409, 8.239], [9.236, 10.458, 5.152], [0.541, 7.594, 7.67], [3.504, 0.59, 11.733], [6.641, 9.567, 5.123], [3.904, 3.24, 8.331], [10.012, 4.357, 8.701], [6.714, 9.622, 9.631], [6.643, 8.289, 7.438], [3.889, 7.233, 9.332], [7.423, 4.843, 11.454], [2.729, 9.661, 12.131], [7.672, 0.173, 7.23], [8.381, 5.854, 12.309], [0.144, 10.117, 7.437], [0.609, 8.67, 5.268], [5.844, 3.1, 6.567], [0.024, 8.908, 8.518], [0.727, 7.261, 6.069], [7.322, 1.73, 5.044], [9.819, 6.491, 11.766], [1.313, 5.244, 14.622], [4.058, 5.961, 10.291], [1.306, 0.767, 5.512], [0.179, 10.134, 5.807], [3.422, 8.444, 13.092], [0.671, 2.4, 7.485], [8.157, 3.391, 11.722], [3.73, 6.478, 6.336], [7.495, 7.1, 5.309], [5.235, 1.173, 9.106], [7.357, 3.101, 5.95], [8.766, 6.893, 19.441], [0.051, 9.123, 15.848], [7.647, 7.116, 23.528], [1.244, 3.413, 19.798], [0.472, 5.322, 20.144], [8.795, 1.867, 23.956], [7.039, 9.622, 15.574], [9.121, 3.618, 22.143], [7.738, 1.737, 19.844], [10.417, 8.904, 20.254], [3.545, 5.363, 23.954], [1.148, 3.614, 21.95], [1.108, 8.866, 23.909], [1.199, 0.154, 19.755], [9.163, 1.921, 18.305], [8.796, 8.865, 23.956], [6.62, 3.586, 19.68], [6.396, 3.619, 21.944], [3.976, 8.694, 18.771], [0.769, 0.444, 16.298], [1.307, 7.211, 19.866], [7.648, 3.617, 23.53], [3.551, 8.87, 23.953], [6.355, 8.868, 23.898], [4.987, 8.869, 22.423], [8.547, 3.781, 18.685], [10.239, 8.867, 22.434], [3.55, 1.867, 23.952], [7.633, 9.125, 19.297], [3.867, 3.617, 22.135], [10.158, 0.047, 18.2], [0.609, 7.612, 18.044], [2.702, 3.874, 18.409], [3.871, 7.117, 22.143], [2.226, 7.82, 13.914], [4.986, 1.869, 22.423], [7.65, 0.115, 23.53], [1.106, 1.868, 23.911], [10.238, 1.868, 22.435], [2.4, 3.615, 23.533], [6.456, 0.179, 19.842], [2.442, 9.08, 20.022], [9.12, 7.12, 22.138], [6.35, 5.368, 23.9], [2.4, 7.117, 23.534], [6.397, 7.115, 21.942], [1.149, 7.12, 21.949], [3.074, 6.784, 19.153], [3.87, 0.119, 22.136], [8.953, 10.163, 13.533], [4.971, 10.446, 18.513], [2.405, 0.116, 23.535], [2.422, 1.776, 20.103], [6.673, 7.148, 19.758], [5.44, 7.458, 18.224], [10.359, 1.855, 20.214], [5.25, 1.927, 20.304], [1.103, 5.371, 23.902], [5.454, 5.355, 20.319], [8.793, 5.369, 23.953], [4.984, 5.366, 22.425], [1.593, 4.128, 16.575], [6.354, 1.87, 23.897], [5.299, 8.779, 20.384], [2.967, 5.595, 16.513], [8.859, 5.664, 17.914], [7.094, 1.77, 14.824], [9.123, 0.117, 22.144], [1.149, 0.116, 21.954], [6.398, 0.116, 21.944], [9.356, 8.634, 18.314], [10.234, 5.37, 22.429], [4.825, 0.764, 16.085], [1.577, 7.188, 15.921], [1.298, 3.269, 13.01], [0.199, 9.855, 12.031], [3.953, 9.808, 15.586], [2.152, 0.358, 17.853], [3.883, 1.849, 18.476], [6.642, 0.687, 16.0], [3.518, 8.54, 16.679], [5.422, 3.366, 18.143], [0.492, 2.866, 17.952], [2.063, 2.446, 15.439], [0.03, 5.3, 16.806], [4.477, 5.415, 18.099], [8.59, 7.418, 16.815], [4.537, 9.189, 14.078], [9.114, 1.7, 13.89], [8.778, 8.478, 14.706], [7.399, 1.026, 17.494], [6.892, 5.502, 18.381], [2.492, 10.364, 15.186], [9.673, 1.632, 16.099]]}, "structure_after_r2SCAN": {"cell_angstrom": [10.5, 10.5, 29.0], "elements": "O O O O Si O Si O O O O O Si O O Si Si Si O Si Si O O O Si O Si O O Si O O O Si O O O O O Si Si O O Si O O O O O Si Si O O O O O O Si Si O Si O O O Si Si O O Si O O Si O O Hf Hf O O O O O O O O O Hf Hf O Hf O Hf Hf Hf Hf O O Hf O Hf O O O O O O O O Hf Hf O Hf Hf Hf O O O Hf O O O O O O Hf O Hf O O O O O O Hf Hf O O O Hf O O O O Hf Hf O Gd O Gd V O Gd V O O O O O Gd O O Gd Gd O O O O", "tags": "1011000011011110101110010000111011011111000100010111010000001110010100101121121211222112121112222122121112122222112222212112111112122121111222121111111111111111111111", "positions_angstrom": [[4.6, 7.339, 12.305], [8.443, 6.073, 7.585], [6.046, 5.016, 12.005], [5.172, 0.206, 11.501], [9.724, 2.888, 8.066], [2.887, 0.908, 7.77], [4.263, 3.494, 6.738], [10.034, 6.24, 5.575], [0.617, 9.213, 9.957], [3.497, 1.631, 12.93], [4.219, 4.968, 6.072], [9.752, 6.55, 10.116], [3.76, 1.69, 8.89], [3.967, 8.712, 9.642], [0.776, 5.639, 12.044], [7.697, 0.242, 5.596], [2.184, 2.1, 13.743], [8.454, 5.959, 5.952], [9.845, 1.31, 11.697], [1.863, 4.904, 12.994], [4.63, 5.808, 11.782], [3.634, 6.554, 7.933], [2.22, 6.694, 5.769], [1.065, 0.944, 13.849], [1.938, 1.7, 6.684], [7.77, 4.581, 5.361], [6.352, 8.117, 5.855], [4.83, 7.526, 5.711], [7.67, 5.078, 9.876], [6.11, 0.458, 10.232], [7.269, 1.352, 10.846], [3.028, 2.708, 5.982], [8.896, 8.75, 8.627], [8.995, 5.582, 9.029], [8.655, 2.882, 6.879], [9.162, 2.047, 9.305], [10.005, 7.873, 12.602], [3.382, 4.998, 12.385], [3.083, 1.437, 10.362], [8.713, 2.025, 10.846], [7.491, 9.409, 8.239], [9.236, 10.458, 5.152], [0.541, 7.594, 7.67], [3.651, 0.639, 11.664], [6.641, 9.567, 5.123], [3.904, 3.24, 8.331], [10.012, 4.357, 8.701], [6.756, 9.636, 9.635], [6.643, 8.289, 7.438], [4.071, 7.238, 9.285], [7.579, 4.818, 11.48], [2.896, 9.719, 12.038], [7.672, 0.173, 7.23], [8.54, 5.83, 12.316], [0.144, 10.117, 7.437], [0.609, 8.67, 5.268], [5.844, 3.1, 6.567], [0.024, 8.908, 8.518], [0.727, 7.261, 6.069], [7.322, 1.73, 5.044], [9.936, 6.51, 11.75], [1.797, 5.266, 14.545], [4.457, 5.979, 10.179], [1.306, 0.767, 5.512], [0.179, 10.134, 5.807], [3.65, 8.499, 12.944], [0.671, 2.4, 7.485], [8.333, 3.382, 11.738], [3.73, 6.478, 6.336], [7.495, 7.1, 5.309], [5.288, 1.184, 9.044], [7.357, 3.101, 5.95], [9.588, 7.106, 19.396], [0.317, 9.374, 16.033], [8.56, 7.26, 23.331], [2.078, 3.55, 19.624], [1.282, 5.48, 19.928], [9.708, 2.011, 23.759], [7.265, 9.519, 15.684], [10.034, 3.762, 21.946], [8.557, 1.914, 19.795], [11.31, 9.047, 20.081], [4.458, 5.507, 23.756], [2.06, 3.758, 21.753], [2.021, 9.01, 23.711], [2.044, 0.295, 19.604], [9.922, 2.056, 18.266], [9.71, 9.009, 23.759], [7.43, 3.751, 19.531], [7.309, 3.763, 21.746], [4.846, 8.809, 18.551], [1.328, 0.642, 16.274], [2.181, 7.387, 19.694], [8.561, 3.761, 23.332], [4.464, 9.014, 23.755], [7.268, 9.012, 23.7], [5.9, 9.013, 22.226], [9.384, 3.912, 18.643], [11.152, 9.011, 22.237], [4.463, 2.011, 23.755], [8.452, 9.233, 19.132], [4.78, 3.761, 21.938], [10.934, 0.243, 18.188], [1.362, 7.72, 17.923], [3.507, 4.018, 18.216], [4.784, 7.261, 21.946], [2.435, 7.887, 13.746], [5.9, 2.013, 22.225], [8.563, 0.259, 23.332], [2.019, 2.012, 23.714], [11.151, 2.012, 22.238], [3.313, 3.759, 23.336], [7.328, 0.341, 19.613], [3.319, 9.228, 19.793], [10.033, 7.264, 21.941], [7.263, 5.512, 23.703], [3.313, 7.261, 23.336], [7.31, 7.259, 21.744], [2.062, 7.264, 21.752], [3.903, 6.944, 18.885], [4.783, 0.264, 21.939], [9.262, 10.202, 13.676], [5.898, 10.564, 18.126], [3.318, 0.26, 23.337], [3.254, 1.93, 19.919], [7.52, 7.3, 19.581], [6.299, 7.58, 18.014], [11.219, 2.018, 20.086], [6.068, 2.02, 20.087], [2.016, 5.515, 23.704], [6.241, 5.482, 20.136], [9.706, 5.514, 23.755], [5.897, 5.51, 22.228], [2.342, 4.191, 16.433], [7.267, 2.014, 23.699], [6.132, 8.976, 20.16], [3.711, 5.656, 16.24], [9.792, 5.786, 17.997], [7.504, 1.644, 15.138], [10.036, 0.261, 21.946], [2.062, 0.26, 21.756], [7.311, 0.26, 21.746], [10.17, 8.807, 18.13], [11.147, 5.514, 22.231], [5.161, 0.896, 15.917], [2.193, 7.222, 15.848], [1.451, 3.313, 12.948], [0.414, 9.845, 12.055], [4.372, 9.924, 15.4], [2.88, 0.477, 17.684], [4.663, 1.99, 18.255], [7.018, 0.564, 16.317], [4.208, 8.62, 16.529], [6.296, 3.479, 17.936], [1.309, 2.925, 17.815], [2.525, 2.473, 15.297], [0.898, 5.417, 16.815], [5.324, 5.545, 17.823], [9.346, 7.391, 16.788], [4.823, 9.274, 13.836], [9.411, 1.765, 13.982], [9.102, 8.447, 14.786], [8.226, 0.899, 17.589], [7.793, 5.628, 18.327], [2.787, 10.249, 15.085], [10.237, 1.867, 16.111]]}, "run_times": ["melt and quench of 2 cells with the learned potential PET-MAD, 64 runs (166 atoms): 2,123 to 7,068 s each on 4 vCPUs (AMD EPYC, Intel Xeon).", "r²SCAN relaxation in VASP, 128 runs (166 atoms): 1,186 to 7,533 s each on 16 vCPUs (AMD EPYC, Intel Xeon).", "HSE06 single point in VASP, 4 runs (166 atoms): 1,596 to 2,105 s each on 16 vCPUs (AMD EPYC)."]}